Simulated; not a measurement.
{"formula": "Zr13Zn2", "space_group": "P-1", "property": "electric field gradients and quadrupole couplings", "method": {"name": "r²SCAN", "program": "dft", "known_error": "In our tests on 74 crystals, 83 quadrupole couplings of various elements lay typically 10% from the measured ones, and within 25% four times in five, though small ones can be far off."}, "notes": ["The gradients are for atoms at rest. Vzz is the tensor's principal value of largest size. A coupling is the size of eQVzz/h, for the isotope's tabulated quadrupole moment Q (Stone, IAEA, INDC(NDS)-0833, 2021). A site's number counts its element's sites in the structure's order."], "caution": "Some of these results are doubtful; see the notes after them.", "structure": {"cell": {"a": 5.892, "b": 7.849, "c": 8.024, "alpha": 65.03, "beta": 80.87, "gamma": 81.92}, "sites": [["Zr", "1a", 0, 0, 0], ["Zr", "2i", 0.1061, 0.437, 0.7445], ["Zr", "2i", 0.2016, 0.1981, 0.2015], ["Zr", "2i", 0.2814, 0.6259, 0.9756], ["Zr", "2i", 0.2929, 0.9534, 0.6277], ["Zr", "2i", 0.3933, 0.3963, 0.4019], ["Zr", "2i", 0.4724, 0.8319, 0.1828], ["Zn", "2i", 0.0796, 0.773, 0.4328]], "relaxed_in": "r²SCAN", "starting_structure": "a calculated one from the Alexandria database"}, "values": {"sites": {"Zr1": {"Vzz_1e21_V_per_m2": -7.04, "asymmetry": 0.34, "isotope": "91Zr", "quadrupole_coupling_size_MHz": 29.9, "highest_NQR_line_MHz": 8.79}, "Zr2": {"Vzz_1e21_V_per_m2": 7.06, "asymmetry": 0.18, "isotope": "91Zr", "quadrupole_coupling_size_MHz": 30.0, "highest_NQR_line_MHz": 8.95}, "Zr3": {"Vzz_1e21_V_per_m2": -4.5, "asymmetry": 0.31, "isotope": "91Zr", "quadrupole_coupling_size_MHz": 19.2, "highest_NQR_line_MHz": 5.65}, "Zr4": {"Vzz_1e21_V_per_m2": -6.46, "asymmetry": 0.71, "isotope": "91Zr", "quadrupole_coupling_size_MHz": 27.5, "highest_NQR_line_MHz": 7.63}, "Zr5": {"Vzz_1e21_V_per_m2": 4.91, "asymmetry": 0.31, "isotope": "91Zr", "quadrupole_coupling_size_MHz": 20.9, "highest_NQR_line_MHz": 6.15}, "Zr6": {"Vzz_1e21_V_per_m2": -5.2, "asymmetry": 0.07, "isotope": "91Zr", "quadrupole_coupling_size_MHz": 22.1, "highest_NQR_line_MHz": 6.64}, "Zr7": {"Vzz_1e21_V_per_m2": 6.16, "asymmetry": 0.44, "isotope": "91Zr", "quadrupole_coupling_size_MHz": 26.2, "highest_NQR_line_MHz": 7.6}, "Zn": {"Vzz_1e21_V_per_m2": -1.78, "asymmetry": 0.93, "Vzz_axis": "at 61° to its shortest bond (to Zr)", "isotope": "67Zn", "quadrupole_coupling_size_MHz": 5.25, "highest_NQR_line_MHz": 1.4}}}, "ground_state": {"method": "r²SCAN", "program": "dft", "energy_above_hull_meV_per_atom": 47, "magnetic_order": "none"}, "notes_on_the_results": {"notes": ["At Zr1, Zr2, Zr3, Zr4, Zr5, Zr6 and Zr7, a coarser mesh of k-points may change the gradient by up to a quarter, or by 0.04 × 10²¹ V/m² where it is small.", "Where the asymmetry is near 1, Vzz's sign and axis say little."]}, "run_times": {"this_property": ["r²SCAN single point with electric field gradients, 2 runs (15 atoms): 32 s (294 k-points) and 49 s (576 k-points) on 16 vCPUs (AMD EPYC)."]}}